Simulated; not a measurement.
{"material": "amorphous SiO₂/largely crystalline HfO₂ with an oxide layer of 50% Nb and 50% Tb", "family": "dipole layers between amorphous silica and largely crystalline hafnia", "design": {"dopant": "Nb", "codopant": "Tb", "share": 50}, "added_cations_1e14_per_cm2": {"Nb": 3.63, "Tb": 3.63}, "method": "Learned potentials made this structure. NEP89 quenched the two films, and PET-MAD relaxed them, and then, with every mass set to 25 u, melted the middle of the stack at 5000 K, held it at 3200 K for 4.5 ps, cooled it to 1400 K in 9 ps and then to 100 K, and relaxed it. r²SCAN in our DFT code at 500 eV (PAW, Γ point, dipole correction) then relaxed it for up to 12 steps, towards 0.12 eV/Å. Atoms tagged 0 stayed where the potentials put them, and those tagged 2 moved as one body. The undoped stacks' and crystalline oxides' values were calculated beforehand in our DFT code, with the same PAW files. A threshold shift is the vacuum step of a blank, which is the same stack with a layer of HfO₂, less this stack's. The learned potential is poor for open 4f shells, so it melted Y in place of Tb, and only the DFT relaxation tells the two apart. There Tb is trivalent, with its 4f electrons held in the core, so their levels are left out of the gap.", "check_against_measurements": "This method missed its check: for six elements, differences between mean shifts were 0.32 V off, where 0.25 was allowed and predicting no change gives 0.44. That supports a large change's direction, and not its size. The other quantities are unchecked. No measured shift was compared for Nb. No measured shift was compared for Tb.", "limits": "There is no silicon channel, gate metal or fixed charge, and the layer was put at the interface by hand. The potentials have no explicit long-range electrostatics. PET-MAD's energies favour large dipoles more than r²SCAN's do, so it probably exaggerates differences between layers. The slab's free faces can set its gap. The melt's height is fixed by an assumed volume for each oxide, which the added thickness mostly repeats.", "note": "This is one small glass. Its step scatters from glass to glass by 0.6 to 1.2 V, depending on the layer, so only the mean of many is a prediction. A state's shares are as our DFT code divides it among the atoms, and another division would give other shares.", "caution": "Some of these results are doubtful; see the notes after them.", "zero_of_the_shifts": "The blank only adds HfO₂ to HfO₂, which should shift nothing, yet its vacuum step lies 0.26 ± 0.05 V from that of the stack with no layer, for an unknown cause. So the zero of these shifts is unsure by about that much, and those from the blank were mostly more negative than the measured ones. This layer's mean shift is negative from the blank and positive from the stack with no layer, so the calculation doesn't show which way it moves a threshold.", "threshold_shift_of_all_cells_V": {"mean": -0.138, "standard_error": 0.072, "cells": 128, "mean_from_the_stack_with_no_layer": 0.127}, "r2SCAN": {"vacuum_step_hafnia_less_silica_eV": -1.778, "slab_gap_eV": 3.046, "highest_filled_state_shares": {"O": 0.94, "Si": 0.04, "Hf": 0.0, "Nb": 0.0, "Tb": 0.02}, "lowest_empty_state_shares": {"O": 0.31, "Si": 0.0, "Hf": 0.04, "Nb": 0.65, "Tb": 0.0}, "threshold_shift_V": -0.044, "largest_force_left_eV_per_angstrom": 0.104, "dopants": {"Nb": {"effective_coordination_number": 5.05, "oxygen_bond_angstrom": 1.957, "share_of_its_oxygens_on_Si": 0.05, "share_of_its_oxygens_on_Hf": 0.76}, "Tb": {"effective_coordination_number": 5.15, "oxygen_bond_angstrom": 2.273, "share_of_its_oxygens_on_Si": 0.53, "share_of_its_oxygens_on_Hf": 0.42}}, "Si_O_Si_bridges": 43, "oxygens_on_one_Si": 10, "O_O_bonds": 0}, "structure_from_the_learned_potentials": {"cell_angstrom": [10.5, 10.5, 30.0], "elements": "O O Si O O O O O O Si Si Si Si O O Si O Si O O O Si Si O O Si O O Si O O O O Si O Si Si O O Si O O O O O O O O Si O O O Si O O O O Si Si Si Si O Si Si O O O O O Si O O Hf O O Hf O Hf Hf O O O Hf Hf O O Hf O Hf O Hf O O O Hf O Hf O O O O O Hf O O O O O O O O O O O O O O O O Hf O O Hf Hf O O O Hf O O Hf Hf O O O Hf O O Hf Hf O Hf Hf Hf O O Nb O Nb Tb O O Tb Nb O O O O O Nb O O O O O O Tb Tb", "tags": "110010010100100011101110111010101001111001101001011001010110000100111010212121212121211122222212111112212222111211112111111211222211222212212122111111111111111111111111", "positions_angstrom": [[0.496, 4.966, 10.211], [4.455, 8.552, 10.094], [0.344, 5.976, 6.42], [9.718, 9.804, 5.609], [3.195, 4.642, 9.765], [4.152, 6.838, 8.107], [7.251, 0.693, 5.493], [9.109, 4.593, 11.97], [0.529, 8.757, 7.727], [6.946, 10.384, 11.586], [0.458, 9.596, 9.099], [3.5, 6.407, 6.68], [3.038, 4.62, 13.583], [6.832, 5.11, 6.97], [0.654, 3.058, 8.152], [5.507, 4.121, 6.838], [6.878, 10.43, 9.972], [9.436, 8.631, 11.525], [8.36, 5.226, 9.495], [6.113, 8.684, 8.113], [1.65, 2.583, 10.411], [4.65, 3.809, 9.864], [8.557, 5.878, 12.812], [4.323, 5.068, 6.223], [0.379, 8.66, 12.282], [1.716, 9.431, 11.717], [2.925, 3.184, 14.336], [5.189, 3.599, 8.346], [0.435, 2.122, 9.432], [5.562, 2.706, 5.966], [1.14, 1.426, 15.447], [8.28, 10.356, 7.696], [6.714, 1.119, 12.554], [6.818, 10.139, 8.379], [4.544, 0.043, 5.576], [1.884, 4.221, 10.587], [0.835, 2.761, 16.433], [5.733, 9.365, 12.197], [9.664, 9.041, 9.947], [5.759, 1.071, 6.13], [3.595, 9.379, 7.727], [2.456, 5.865, 14.318], [5.67, 4.786, 10.712], [9.48, 6.137, 7.35], [9.546, 9.737, 17.028], [8.721, 3.647, 7.7], [3.735, 7.748, 5.718], [1.702, 9.231, 10.08], [0.486, 8.895, 6.093], [9.582, 2.735, 10.143], [8.834, 7.165, 11.85], [1.92, 6.02, 6.898], [4.563, 8.34, 8.531], [6.965, 5.628, 12.957], [1.916, 9.595, 5.648], [2.218, 4.239, 12.182], [0.292, 7.362, 5.524], [4.526, 8.387, 11.684], [5.568, 5.458, 12.182], [8.717, 0.44, 6.225], [3.476, 9.358, 6.099], [0.119, 4.393, 5.941], [10.071, 3.192, 6.935], [9.446, 4.377, 10.412], [9.642, 1.796, 6.223], [0.574, 0.648, 8.723], [3.081, 8.753, 12.288], [1.666, 0.469, 12.068], [4.424, 2.453, 10.655], [8.234, 5.179, 7.837], [8.358, 9.712, 12.03], [5.866, 0.78, 7.726], [6.604, 5.929, 22.98], [8.358, 5.576, 18.835], [4.856, 7.043, 22.69], [6.631, 6.96, 19.095], [6.603, 4.556, 24.453], [4.904, 4.265, 20.231], [1.357, 3.266, 24.081], [6.625, 8.368, 20.636], [3.106, 4.557, 24.451], [6.551, 0.365, 20.882], [8.356, 8.516, 24.076], [3.028, 1.792, 19.117], [1.358, 9.771, 22.494], [10.074, 8.42, 20.584], [8.211, 4.376, 20.427], [10.151, 0.384, 20.82], [3.104, 5.929, 22.978], [3.105, 9.806, 24.452], [10.106, 0.683, 22.976], [10.105, 4.559, 24.453], [3.106, 2.116, 24.507], [6.606, 7.366, 24.505], [1.323, 9.496, 20.348], [1.357, 4.52, 22.497], [10.121, 6.993, 19.049], [10.185, 5.593, 20.741], [4.055, 0.788, 13.978], [3.022, 10.484, 16.728], [4.773, 5.798, 18.875], [8.354, 4.521, 22.498], [8.356, 3.265, 24.08], [7.437, 3.277, 17.202], [10.106, 2.118, 24.505], [3.105, 7.365, 24.503], [4.856, 1.794, 22.69], [10.106, 7.368, 24.504], [5.067, 8.296, 18.775], [3.126, 5.701, 20.832], [8.338, 8.21, 18.857], [8.354, 9.77, 22.492], [3.052, 0.423, 20.787], [9.51, 2.937, 20.321], [8.262, 0.816, 18.994], [1.299, 8.168, 18.76], [8.355, 7.045, 22.689], [1.58, 5.723, 18.816], [4.645, 0.332, 18.728], [0.915, 10.163, 16.512], [3.144, 8.359, 20.396], [6.676, 3.187, 19.982], [6.418, 1.92, 18.077], [6.605, 0.68, 22.98], [10.172, 2.053, 17.37], [3.236, 3.179, 20.617], [10.105, 9.809, 24.446], [1.357, 8.516, 24.077], [4.855, 9.767, 22.496], [1.357, 1.797, 22.69], [8.247, 9.643, 20.383], [1.506, 4.448, 20.426], [4.856, 4.518, 22.495], [6.606, 2.116, 24.506], [6.606, 9.807, 24.452], [4.856, 8.513, 24.079], [9.865, 6.807, 17.022], [8.355, 1.796, 22.689], [3.105, 0.68, 22.981], [3.501, 1.716, 15.611], [1.355, 7.046, 22.688], [4.948, 9.665, 20.392], [10.104, 5.931, 22.981], [4.856, 3.265, 24.078], [1.203, 2.74, 19.442], [3.322, 7.71, 17.24], [4.53, 9.299, 17.077], [1.211, 0.322, 18.742], [7.985, 8.719, 16.654], [3.185, 1.886, 12.287], [5.396, 1.512, 16.233], [6.564, 5.67, 20.813], [6.123, 0.114, 14.393], [10.046, 1.561, 19.195], [4.606, 4.585, 13.148], [6.606, 9.883, 17.264], [7.784, 9.089, 14.912], [0.206, 4.18, 16.022], [2.339, 2.719, 17.167], [3.091, 7.019, 18.983], [7.06, 6.974, 16.984], [9.188, 5.965, 14.304], [4.67, 2.915, 18.591], [1.087, 8.706, 15.359], [4.863, 6.89, 12.069], [4.969, 8.974, 15.395], [8.494, 5.097, 16.512], [0.687, 6.624, 15.202]]}, "structure_after_r2SCAN": {"cell_angstrom": [10.5, 10.5, 30.0], "elements": "O O Si O O O O O O Si Si Si Si O O Si O Si O O O Si Si O O Si O O Si O O O O Si O Si Si O O Si O O O O O O O O Si O O O Si O O O O Si Si Si Si O Si Si O O O O O Si O O Hf O O Hf O Hf Hf O O O Hf Hf O O Hf O Hf O Hf O O O Hf O Hf O O O O O Hf O O O O O O O O O O O O O O O O Hf O O Hf Hf O O O Hf O O Hf Hf O O O Hf O O Hf Hf O Hf Hf Hf O O Nb O Nb Tb O O Tb Nb O O O O O Nb O O O O O O Tb Tb", "tags": "110010010100100011101110111010101001111001101001011001010110000100111010212121212121211122222212111112212222111211112111111211222211222212212122111111111111111111111111", "positions_angstrom": [[0.403, 4.985, 10.143], [4.447, 8.578, 10.092], [0.344, 5.976, 6.42], [9.718, 9.804, 5.609], [3.106, 4.644, 9.623], [4.152, 6.838, 8.107], [7.251, 0.693, 5.493], [9.054, 4.557, 11.949], [0.529, 8.757, 7.727], [6.974, 10.409, 11.586], [0.458, 9.596, 9.099], [3.5, 6.407, 6.68], [2.925, 4.73, 13.516], [6.832, 5.11, 6.97], [0.654, 3.058, 8.152], [5.507, 4.121, 6.838], [6.894, 10.436, 9.971], [9.414, 8.596, 11.48], [8.289, 5.215, 9.489], [6.113, 8.684, 8.113], [1.575, 2.632, 10.41], [4.572, 3.852, 9.827], [8.479, 5.875, 12.722], [4.323, 5.068, 6.223], [0.361, 8.576, 12.24], [1.66, 9.437, 11.701], [2.749, 3.294, 14.256], [5.189, 3.599, 8.346], [0.39, 2.117, 9.42], [5.562, 2.706, 5.966], [0.916, 1.581, 15.269], [8.28, 10.356, 7.696], [6.811, 1.167, 12.542], [6.818, 10.139, 8.379], [4.544, 0.043, 5.576], [1.814, 4.282, 10.493], [0.618, 2.883, 16.29], [5.696, 9.474, 12.195], [9.655, 9.046, 9.923], [5.759, 1.071, 6.13], [3.595, 9.379, 7.727], [2.3, 5.961, 14.244], [5.518, 4.893, 10.679], [9.48, 6.137, 7.35], [9.324, 9.862, 16.968], [8.721, 3.647, 7.7], [3.735, 7.748, 5.718], [1.696, 9.212, 10.073], [0.486, 8.895, 6.093], [9.525, 2.717, 10.113], [8.784, 7.128, 11.731], [1.92, 6.02, 6.898], [4.563, 8.34, 8.531], [6.895, 5.618, 12.891], [1.916, 9.595, 5.648], [2.172, 4.379, 12.076], [0.292, 7.362, 5.524], [4.505, 8.48, 11.687], [5.469, 5.529, 12.162], [8.717, 0.44, 6.225], [3.476, 9.358, 6.099], [0.119, 4.393, 5.941], [10.071, 3.192, 6.935], [9.38, 4.358, 10.384], [9.642, 1.796, 6.223], [0.574, 0.648, 8.723], [3.063, 8.867, 12.288], [1.491, 0.474, 12.015], [4.341, 2.526, 10.665], [8.234, 5.179, 7.837], [8.352, 9.666, 12.02], [5.866, 0.78, 7.726], [6.313, 6.047, 22.831], [8.108, 5.682, 18.691], [4.564, 7.16, 22.54], [6.343, 7.066, 18.944], [6.311, 4.674, 24.303], [4.605, 4.387, 20.1], [1.065, 3.383, 23.931], [6.341, 8.49, 20.491], [2.815, 4.674, 24.302], [6.256, 0.491, 20.721], [8.064, 8.633, 23.927], [2.754, 1.918, 18.995], [1.066, 9.888, 22.345], [9.791, 8.545, 20.452], [7.927, 4.491, 20.281], [9.881, 0.509, 20.661], [2.812, 6.047, 22.829], [2.813, 9.924, 24.303], [9.814, 0.8, 22.827], [9.814, 4.676, 24.304], [2.814, 2.233, 24.358], [6.314, 7.483, 24.356], [1.052, 9.614, 20.204], [1.065, 4.638, 22.348], [9.831, 7.128, 18.931], [9.903, 5.722, 20.608], [3.945, 0.919, 13.895], [2.788, 10.574, 16.545], [4.474, 5.904, 18.735], [8.062, 4.638, 22.348], [8.064, 3.383, 23.931], [7.213, 3.383, 17.175], [9.814, 2.235, 24.355], [2.813, 7.483, 24.354], [4.564, 1.912, 22.541], [9.814, 7.486, 24.355], [4.788, 8.392, 18.63], [2.826, 5.82, 20.686], [8.057, 8.316, 18.745], [8.062, 9.888, 22.343], [2.768, 0.534, 20.648], [9.221, 3.059, 20.142], [7.99, 0.944, 18.852], [1.016, 8.283, 18.632], [8.063, 7.163, 22.54], [1.296, 5.837, 18.658], [4.36, 0.426, 18.576], [0.667, 10.337, 16.363], [2.87, 8.468, 20.247], [6.386, 3.294, 19.903], [6.179, 2.037, 18.034], [6.313, 0.797, 22.831], [9.94, 2.145, 17.196], [2.932, 3.309, 20.489], [9.813, 9.926, 24.297], [1.065, 8.633, 23.927], [4.563, 9.885, 22.346], [1.065, 1.915, 22.54], [7.956, 9.766, 20.234], [1.208, 4.574, 20.276], [4.565, 4.636, 22.346], [6.314, 2.233, 24.357], [6.314, 9.924, 24.302], [4.564, 8.631, 23.93], [9.532, 7.015, 16.881], [8.063, 1.914, 22.54], [2.813, 0.798, 22.832], [3.33, 1.82, 15.511], [1.063, 7.163, 22.539], [4.663, 9.77, 20.24], [9.813, 6.048, 22.832], [4.565, 3.382, 23.929], [0.918, 2.862, 19.29], [3.047, 7.806, 17.094], [4.309, 9.4, 16.922], [0.967, 0.439, 18.596], [7.828, 8.76, 16.543], [2.988, 1.963, 12.224], [5.206, 1.623, 16.165], [6.278, 5.792, 20.662], [6.026, 0.256, 14.352], [9.79, 1.678, 19.03], [4.512, 4.684, 13.158], [6.38, 9.913, 17.116], [7.622, 9.129, 14.809], [0.008, 4.328, 15.952], [2.11, 2.798, 17.049], [2.807, 7.137, 18.827], [6.795, 7.046, 16.867], [9.076, 6.043, 14.216], [4.403, 3.029, 18.493], [0.83, 8.857, 15.251], [4.832, 6.994, 12.126], [4.755, 9.069, 15.254], [8.228, 5.213, 16.363], [0.523, 6.745, 15.132]]}, "notes_on_the_results": {"known_limit": "Where our DFT code holds a lanthanide's 4f shell in the core, it uses pslibrary's PAW files with an added f projector. That projector was set by agreement with VASP, so a repeat in VASP isn't wholly independent. "}, "run_times": ["melt and quench of 2 cells with the learned potential PET-MAD, 64 runs (168 atoms): 2,110 to 5,756 s each on 4 vCPUs (AMD EPYC, Intel Xeon).", "r²SCAN relaxation in our DFT code, 128 runs (168 atoms): 141 to 1,227 s each on 16 vCPUs (AMD EPYC, Intel Xeon).", "HSE06 single point in our DFT code, 4 runs (168 atoms): 643 to 1,823 s each on 16 vCPUs (AMD EPYC, Intel Xeon)."]}